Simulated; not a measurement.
{"formula": "ScAg2Sn", "space_group": "Pmmn", "property": "Mössbauer parameters", "of": {"nucleus": "119Sn"}, "method": {"name": "r²SCAN", "program": "dft", "known_error": "In our tests its isomer shifts missed 27 measured ones by 0.12 mm/s on average, and its splittings were typically a quarter off, and too large for tin(II)."}, "notes": ["The parameters are for atoms at rest. Velocities are for the γ ray of 23.87 keV. The splitting has the sign of eQVzz, for the excited level's tabulated quadrupole moment Q of −132 mb (Stone, IAEA, INDC(NDS)-0833, 2021).", "The isomer shift is against CaSnO₃ or SnO₂, from the density at the nucleus by a straight line that is fitted to the measured shifts of 27 sites. How well it ranks similar crystals hasn't been tested.", "Spin–orbit coupling is left out, which can move the gradients at and beside Sn. In our tests it moved some heavy elements' by next to nothing, and Bi's in Bi₂Se₃ by over half."], "structure": {"origin_choice": 2, "cell": {"a": 4.678, "b": 5.942, "c": 5.798}, "sites": [["Sc", "2a", 0.25, 0.25, 0.1151], ["Ag", "4e", 0.25, 0.5101, 0.653], ["Sn", "2b", 0.25, 0.75, 0.2136]], "relaxed_in": "r²SCAN", "starting_structure": "a calculated one from the Alexandria database"}, "values": {"sites": {"Sn": {"isomer_shift_mm_per_s": 1.79, "quadrupole_splitting_mm_per_s": -1.28, "Vzz_1e21_V_per_m2": 14.1, "asymmetry": 0.76, "Vzz_axis": "along c"}}}, "ground_state": {"method": "r²SCAN", "program": "dft", "energy_above_hull_meV_per_atom": 84, "magnetic_order": "none"}, "notes_on_the_results": {"notes": ["By Löwdin's projections, Sn's valence shell holds 1.50 s and 3.54 p electrons, of which the p orbital along the axis of Vzz holds 1.09 electrons, and the two across it 1.22 each on average. These counts move charge from anions to cations, so they compare only between sites with like neighbours, and to about 0.03 electron. In our tests an imbalance of under 0.2 electron followed the gradient poorly. In a few test crystals an s electron was worth about +3.6 mm/s of shift, and a p electron −0.4."]}, "run_times": {"this_property": ["r²SCAN single point with electric field gradients, 2 runs (8 atoms): 8 s (1,120 k-points) and 15 s (2,400 k-points) on 16 vCPUs (AMD EPYC).", "r²SCAN single point (8 atoms, 588 k-points): 45 s on 4 vCPUs (Intel Xeon).", "Together these used 9.1 vCPU-minutes."]}}